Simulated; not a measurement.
{"formula": "CsSbClF3", "space_group": "I-42m", "property": "surface energy and band edges", "of": {"face": "(1 0 1)", "termination": "half a plane of F, with half a plane of F at 1.36 Å and F at 1.46 Å beneath it as cut"}, "method": {"name": "r²SCAN on a slab, with HSE06 for the band edges that are marked so", "program": "dft", "known_error": "In our tests on ten faces, ionisation energies were on average 0.4 eV off in HSE06 and 0.8 in r²SCAN, and up to 1.1 and 1.7 too low (MgO), and seven faces' affinities 0.3 and 0.4 eV off on average, and up to 0.9 and 1.2; the surface energy is untested."}, "notes": ["The cut isn't flat, but goes round some atoms.", "The cut breaks 10.5 Cs–F (3.13 to 3.60 Å) and 2.6 Cs–Cl (3.58 Å) bonds per nm², for the two new faces together.", "The slab is bare and stoichiometric. A learned potential (PET-OMat) chose its cut and starting positions, from which r²SCAN relaxed it, with its middle held. A reconstruction may have been missed.", "The remaining notes are on the crystal's structure and ground state.", "The gap of a halide in r²SCAN is typically 25 to 35% too narrow, by our tests.", "With spin–orbit coupling a gap in r²SCAN is usually too narrow, so it needn't be nearer the real one than the gap without."], "structure": {"cell": {"a": 9.898, "c": 11.705}, "sites": [["Cs", "4d", 0, 0.5, 0.25], ["Cs", "4e", 0, 0, 0.1964], ["Sb", "8i", 0.2105, 0.2105, 0.459], ["Cl", "8f", 0.2912, 0, 0], ["F", "8i", 0.2209, 0.2209, 0.8148], ["F", "16j", 0.0316, 0.2243, 0.3829]], "relaxed_in": "r²SCAN", "starting_structure": "a measured one from the Crystallography Open Database", "slab": {"atoms": 72, "thickness_A": 22.7, "surface_cell": {"a": 9.12, "b": 9.12, "gamma": 65.7}}}, "values": {"surface_energy_J_per_m2": 0.16, "ionisation_energy_eV": 6.81, "electron_affinity_eV": 2.71, "ionisation_energy_hse06_eV": 7.27, "electron_affinity_hse06_eV": 2.51, "gap_at_face_eV": 4.1, "tensile_surface_stress_averaged_over_directions_N_per_m": 0.0, "outer_atoms_move_out_from_slab_middle_A": {"F": -0.15}}, "ground_state": {"method": "r²SCAN", "program": "dft", "energy_above_hull_meV_per_atom": 0, "magnetic_order": "none"}, "notes_on_the_results": {"notes": ["The values leave out spin–orbit coupling, which takes the crystal's gap from 4.10 to 3.96 eV, and can move both band edges."]}, "run_times": {"this_property": ["The learned potential PET-OMat, first guess at the structure, which DFT may not use (24 atoms): 10 s on 4 vCPUs (AMD EPYC).", "The learned potential PET-OMat, screening and relaxations of candidate slabs, 3 runs (at most 128 atoms): from 2.1 min (1 face) to 10 min (13 faces) on 16 vCPUs, summing to 15 min.", "r²SCAN relaxation in a fixed cell, 12 runs (4 k-points, cell with vacuum): from 41 s (48 atoms, 9 steps) to 4.3 min (144 atoms, 11 steps) on 16 vCPUs (AMD EPYC), summing to 22 min.", "r²SCAN single point, 20 runs: from 15 s (48 atoms, 4 k-points, cell with vacuum) to 2.2 min (120 atoms, 6 k-points, cell with vacuum) on 16 vCPUs, summing to 20 min.", "r²SCAN single point, 3 runs (24 atoms): from 18 s (36 k-points) to 19 s (30 k-points) on 4 vCPUs (AMD EPYC), summing to 55 s.", "r²SCAN single point with band energies, 6 runs (cell with vacuum): from 75 s (72 atoms, 9 k-points, bands at 10 k-points) to 5.6 min (144 atoms, 6 k-points, bands at 12 k-points) on 16 vCPUs (AMD EPYC), summing to 21 min.", "r²SCAN single point with band energies, 2 runs (24 atoms, bands at 1 k-point): 5 s (2×2×2 k-mesh) and 7 s (16 k-points) on 4 vCPUs (AMD EPYC).", "HSE06 single point with band energies (24 atoms, 2×2×2 k-mesh, bands at 1 k-point): 18 s on 16 vCPUs (AMD EPYC).", "HSE06 single point, 5 runs (cell with vacuum): from 88 s (72 atoms, 2 k-points) to 5.1 min (72 atoms, 4 k-points) on 16 vCPUs, summing to 14 min.", "Together these used 25 vCPU-hours.", "These runs were for 6 cuts of its faces together."]}}